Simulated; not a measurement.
{"formula": "YSc3Te6", "space_group": "P2_1/m", "property": "electric field gradients and quadrupole couplings", "method": {"name": "r²SCAN+rVV10", "program": "dft", "known_error": "In our tests on 74 crystals, 83 quadrupole couplings of various elements lay typically 10% from the measured ones, and within 25% four times in five, though small ones can be far off."}, "notes": ["The gradients are for atoms at rest. Vzz is the tensor's principal value of largest size. A coupling is the size of eQVzz/h, for the isotope's tabulated quadrupole moment Q (Stone, IAEA, INDC(NDS)-0833, 2021). A site's number counts its element's sites in the structure's order.", "Spin–orbit coupling is left out, which can move the gradients at and beside Te. In our tests it moved some heavy elements' by next to nothing, and Bi's in Bi₂Se₃ by over half.", "The remaining notes are on the crystal's structure and ground state.", "The ground state's band edges weren't searched for again with spin–orbit coupling, so its gap with that may be too wide. The ground state's two gaps alone don't show whether spin–orbit coupling has inverted the bands.", "With spin–orbit coupling a gap in r²SCAN+rVV10 is usually too narrow, unless the bands are inverted, so it needn't be nearer the real one than the gap without."], "caution": "Some of these results are doubtful; see the notes after them.", "values": {"sites": {"Y": {"Vzz_1e21_V_per_m2": -1.36, "asymmetry": 0.75}, "Sc1": {"Vzz_1e21_V_per_m2": -0.6, "asymmetry": 0.71, "Vzz_axis": "at 57° to its shortest bond (to Te)", "isotope": "45Sc", "quadrupole_coupling_size_MHz": 3.18, "highest_NQR_line_MHz": 0.644}, "Sc2": {"Vzz_1e21_V_per_m2": 0.41, "asymmetry": 0.63, "Vzz_axis": "along b", "isotope": "45Sc", "quadrupole_coupling_size_MHz": 2.2, "highest_NQR_line_MHz": 0.452}, "Sc3": {"Vzz_1e21_V_per_m2": -1.72, "asymmetry": 0.11, "Vzz_axis": "at 28° to its shortest bond (to Te)", "isotope": "45Sc", "quadrupole_coupling_size_MHz": 9.17, "highest_NQR_line_MHz": 1.96}, "Te1": {"Vzz_1e21_V_per_m2": -6.26, "asymmetry": 0.62}, "Te2": {"Vzz_1e21_V_per_m2": 3.03, "asymmetry": 0.62}, "Te3": {"Vzz_1e21_V_per_m2": -4.06, "asymmetry": 0.84}, "Te4": {"Vzz_1e21_V_per_m2": -4.01, "asymmetry": 0.14}, "Te5": {"Vzz_1e21_V_per_m2": -4.24, "asymmetry": 0.53}, "Te6": {"Vzz_1e21_V_per_m2": -5.91, "asymmetry": 0.2}}}, "structure": {"cell": {"a": 12.028, "b": 4.173, "c": 12.259, "beta": 109.56}, "sites": [["Y", "2e", 0.048, 0.25, 0.1997], ["Sc", "2e", 0.1571, 0.25, 0.5832], ["Sc", "2e", 0.4368, 0.25, 0.3379], ["Sc", "2e", 0.6839, 0.25, 0.001], ["Te", "2e", 0.1162, 0.25, 0.9685], ["Te", "2e", 0.3905, 0.25, 0.5605], ["Te", "2e", 0.4791, 0.25, 0.1173], ["Te", "2e", 0.7371, 0.25, 0.774], ["Te", "2e", 0.801, 0.25, 0.2501], ["Te", "2e", 0.9182, 0.25, 0.5932]], "relaxed_in": "r²SCAN+rVV10", "starting_structure": "a calculated one from the Alexandria database"}, "ground_state": {"method": "r²SCAN+rVV10", "program": "dft", "energy_above_hull_meV_per_atom": 42, "magnetic_order": "none"}, "notes_on_the_results": {"notes": ["Where the asymmetry is near 1, Vzz's sign and axis say little.", "The remaining notes are on the crystal's structure and ground state.", "In r²SCAN+rVV10, a gap as narrow as this crystal's is often half the real one, or less."]}, "run_times": {"this_property": ["r²SCAN+rVV10 single point with electric field gradients (20 atoms, 81 k-points): 24 s on 16 vCPUs (AMD EPYC)."]}}